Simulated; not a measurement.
{"formula": "InAl7N8", "space_group": "Cm", "property": "a calculation that gave no result", "of": {"calculation": "a search for hops corrected by DFT", "settings": {"ion": "Al", "by": "vacancy", "directions": 1}}, "method": {"name": "a search for hops corrected by DFT, for the crystal as relaxed in r²SCAN", "program": "UPET 0.3.1, and the DFT code"}, "notes": ["The remaining notes are on the crystal's structure and ground state.", "The gap in r²SCAN is typically 20 to 30% too narrow, by our tests."], "structure": {"cell": {"a": 10.17, "b": 6.314, "c": 7.463, "beta": 132.77}, "sites": [["In", "2a", 0, 0, 0], ["Al", "2a", 0.0872, 0, 0.6678], ["Al", "2a", 0.5007, 0, 0.0077], ["Al", "2a", 0.5767, 0, 0.6676], ["Al", "4b", 0.2497, 0.2528, 0.5039], ["Al", "4b", 0.3372, 0.2498, 0.1753], ["N", "2a", 0.2086, 0, 0.0022], ["N", "2a", 0.277, 0, 0.6696], ["N", "2a", 0.6919, 0, 0.0059], ["N", "2a", 0.7505, 0, 0.6437], ["N", "4b", 0.0273, 0.2674, 0.1858], ["N", "4b", 0.4389, 0.2528, 0.5055]], "relaxed_in": "r²SCAN", "starting_structure": "an ordered model of a disordered alloy, made by putting other elements into a structure from the Materials Project or the Crystallography Open Database and relaxing it with the learned potential PET-OMat"}, "ground_state": {"method": "r²SCAN", "program": "dft", "energy_above_hull_meV_per_atom": 46, "magnetic_order": "none"}, "notes_on_the_results": {"notes": ["No barrier is given for Al by vacancies, since DFT didn't settle the saddle in 10 steps from the learned potential's structure. The search ran in the learned potential PET-MAD, in a supercell of 64 atoms that repeats every 9.8 Å, with the crystal's lattice held. The vacancy is made by removing Al³⁺, against a uniform background charge. A real vacancy may take a lower charge than that. As the potential relaxes it in this supercell, without DFT, the vacancy is lowest at Al2. It is 0.04 eV higher at Al5; 0.05 eV higher at Al1; 0.25 eV higher when split, with one Al between two empty sites, Al2 and Al5, that lie 3.11 Å apart (that Al has 4 N at 1.79 to 1.96 Å and 2 Al at 2.62 Å); and 0.28 eV higher when split, with one Al between two empty sites, Al1 and Al2, that lie 3.10 Å apart (that Al has 4 N at 1.82 to 1.98 Å and 2 Al at 2.64 Å). In r²SCAN, Al1 is the lowest, and the split form on Al1/Al2 is 0.12 eV higher, Al5 is 0.16 eV higher, the split form on Al2/Al5 is 0.21 eV higher and Al2 is 0.25 eV higher. Energies are counted from the vacancy's lowest form, and the potential's values, in the same supercell, are in brackets. Those come from structures that the potential relaxed and DFT didn't. The vacancy's hops calculated in r²SCAN are one from Al4 to Al4, of 3.12 Å along b, with its saddle at 2.19 eV (2.01); one from Al1 to Al3, of 3.16 Å along b, at 2.40 eV (2.46); one from Al1 to Al4, of 3.09 Å, at 2.69 eV (2.64). DFT's steps broke off before they had settled the saddle at 2.19 eV, so that energy is only the last step's, and is no result. The potential's own energies, on structures that it relaxed and DFT didn't, give 2.46 eV in this supercell. Taken as they stand, DFT's give a path along b at 2.40 eV. That figure comes from a run that broke down, so it is no result. The potential's own figures are also in doubt, since the vacancy's forms shift against each other by 0.43 eV between supercells of 64 and 320 atoms. Within one search, any second potential only recalculates the energies, with no atom moved, and its figures aren't given here."]}, "run_times": {"this_calculation": ["The learned potential PET-MAD, relaxations and nudged elastic bands for a vacancy's hops (63 atoms, at least 54 paths, minima and saddles relaxed again with 319 atoms): 36 min on 16 vCPUs (AMD EPYC).", "The learned potential PET-MAD, finite-difference Hessian to precondition DFT's steps, 8 runs (63 atoms): 44 to 66 s each on 4 vCPUs, summing to 7.2 min.", "r²SCAN single point, 36 runs (63 atoms, 1 k-point, charged cell): 9 to 18 s each on 4 vCPUs, summing to 8.1 min.", "Together these used 11 vCPU-hours."]}}